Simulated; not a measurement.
{"series": "The resistivity of foreign atoms on the Ti site of TiSi2 (C49)", "what_changes": "the foreign element", "about": "These values are gathered from the members' own records, and the series may have further members that aren't given here. A pair of members is compared in the methods that have both. The methods disagree on it if two put it in opposite orders, each by more than any stated margin, and it's otherwise too close to tell if one is within that margin. Signs are counted likewise. A percentage is null where the mean size is within the margin. Agreement between methods doesn't show that they're right.", "quantities": [{"quantity": "the added resistivity in the dilute limit, in µΩ·cm per at.%, as a mean over directions", "methods_and_checks": ["The cold residual resistivity of a lone relaxed defect, by plane-wave PAW DFT, with no spin–orbit coupling. This method passed its lab check on elemental metals. The main method differed from the measured residual resistivities of 67 solutes and vacancies, in 12 elemental metals, by 30% on average, where our limit for passing is 35%. The 6 vacancies were off by a factor of 1.6 on average (5 too high), and the 12 solutes in cobalt by a factor of 1.6 on average (11 too low). The worst was a magnetic solute, too low by a factor of 4.9 in r²SCAN, but within a quarter in three other functionals. The main method differed from 6 less certain values, among them Ru's only two, by a factor of 2.3 on average. We found no measurement for Rh, Ir or a compound."], "members": [{"member": "H bound to a vacancy on the Ti site", "r²SCAN": 76.2, "PBEsol": 71.3, "RPBE": 76.1, "LAK": 76.6}, {"member": "B near the Ti site, with its atom gone and one or more others displaced", "note": "A host atom has moved 1.68 Å from its site, so the method is less reliable for it.", "r²SCAN": 73.4, "PBEsol": 69.3, "RPBE": 75.8, "LAK": 73.7}, {"member": "C bound to a vacancy on the Ti site", "note": "In r²SCAN it's only metastable, since the same atoms are 0.06 eV lower as a pair: C in a hole 2.8 Å from a vacancy on the Ti site.", "r²SCAN": 62.5, "PBEsol": 57.5, "RPBE": 60.7, "LAK": 63.9}, {"member": "N bound to a vacancy on the Ti site", "r²SCAN": 96.5, "PBEsol": 91.2, "RPBE": 103.0, "LAK": 98.4}, {"member": "O bound to a vacancy on the Ti site", "r²SCAN": 121.0, "PBEsol": 114.0, "RPBE": 124.0, "LAK": 123.0}, {"member": "F", "note": "A host atom has moved 0.71 Å from its site, so the name says only how the defect began, and the method is less reliable for it.", "r²SCAN": 97.0, "PBEsol": 89.7, "RPBE": 99.7, "LAK": 98.9}, {"member": "Al", "r²SCAN": 44.5, "PBEsol": 44.1, "RPBE": 46.4, "LAK": 44.7}, {"member": "P bound to a vacancy on the Ti site", "r²SCAN": 40.5, "PBEsol": 38.2, "RPBE": 38.9, "LAK": 41.8}, {"member": "Cl bound to a vacancy on the Ti site", "r²SCAN": 97.8, "PBEsol": 89.2, "RPBE": 94.8, "LAK": 99.9}, {"member": "Co", "r²SCAN": 121.0, "PBEsol": 116.0, "RPBE": 128.0, "LAK": 122.0}, {"member": "Ni bound to a vacancy on the Ti site", "r²SCAN": 102.0, "PBEsol": 95.7, "RPBE": 105.0, "LAK": 103.0}, {"member": "Ge", "r²SCAN": 54.8, "PBEsol": 51.8, "RPBE": 53.0, "LAK": 54.8}, {"member": "W", "r²SCAN": 24.3, "PBEsol": 21.7, "RPBE": 22.2, "LAK": 24.9}, {"member": "Pt bound to a vacancy on the Ti site", "r²SCAN": 117.0, "PBEsol": 110.0, "RPBE": 120.0, "LAK": 119.0}], "agreement": {"margin": 0.1, "all methods": {"on_each_member's_sign": {"agree": 14, "disagree": 0}, "on_each_pair's_order": {"agree": 87, "disagree": 4}}, "PBEsol against r²SCAN": {"on_each_member's_sign": {"agree": 14, "disagree": 0}, "on_each_pair's_order": {"agree": 87, "disagree": 3, "too_close_to_tell": 1}, "mean_difference": -4.91, "mean_absolute_difference_as_percent_of_the_mean_size": 6.1, "mean_absolute_difference_in_changes_between_members_as_percent_of_their_mean_size": 7.1}, "RPBE against r²SCAN": {"on_each_member's_sign": {"agree": 14, "disagree": 0}, "on_each_pair's_order": {"agree": 87, "disagree": 3, "too_close_to_tell": 1}, "mean_difference": 1.36, "mean_absolute_difference_as_percent_of_the_mean_size": 3.5, "mean_absolute_difference_in_changes_between_members_as_percent_of_their_mean_size": 9.8}, "LAK against r²SCAN": {"on_each_member's_sign": {"agree": 14, "disagree": 0}, "on_each_pair's_order": {"agree": 90, "disagree": 0, "too_close_to_tell": 1}, "mean_difference": 1.15, "mean_absolute_difference_as_percent_of_the_mean_size": 1.4, "mean_absolute_difference_in_changes_between_members_as_percent_of_their_mean_size": 2.4}}}]}